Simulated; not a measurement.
{"formula": "NdEr3S6", "space_group": "P2_1/m", "property": "point defect", "of": {"defect": "Nd on Er's site", "site": ["Er", "2e", 0.6801, 0.25, 0.0019]}, "method": {"name": "r²SCAN supercell at one k-point, searched from several starting structures in PBEsol, corrected for its size, and set against HSE06's band edges, with the 4f electrons of Nd held in the core, as many as Nd³⁺ has", "program": "VASP 6.6.1, with our DFT code for the band edges and the permittivity, and pydefect 0.10.1 for the correction", "known_error": "This sort of defect wasn't checked systematically, but donors' levels deeper than 0.1 eV were 0.4 eV from measured ones on average, and anion vacancies' 0.6 eV; any level at which the 4f shell of Nd gains or loses an electron is missing, and so is any charge that needs one; formation energies were 0.5 eV off for Schottky and Frenkel pairs, nearly all in halides, and a like calculation of neutral oxygen vacancies was 0.8 eV off."}, "notes": ["An electron that might trap itself beside it wasn't sought. Only the nearest neighbours are listed, so longer bonds may be left out.", "The remaining notes are on the crystal's structure and ground state.", "Nd and Er are calculated as trivalent, with their 4f electrons held in the core, so those moments and levels are left out. Their PAW files are pslibrary's, regenerated with an added f projector that was set by agreement with VASP.", "The gap in r²SCAN is typically 20 to 30% too narrow, by our tests."], "values": {"host_band_gap_eV": 1.8, "stable_charges": [0], "transition_levels": [], "formation_energy_with_fermi_level_at_valence_band_top_eV": {"+2": 0.54, "0": -0.02}, "formation_energy_with_fermi_level_in_mid_gap_eV": -0.02, "growth_for_these_energies": {"favours_the_defect": "most", "chemical_potentials_from_elements_at_0_K_eV": {"Nd": -3.3, "Er": -3.37}, "in_equilibrium_with": ["solid NdErS₃ (structure by analogy)"]}}, "structure": {"cell": {"a": 10.992, "b": 3.952, "c": 11.262, "beta": 108.85}, "sites": [["Nd", "2e", 0.0492, 0.25, 0.1952], ["Er", "2e", 0.1614, 0.25, 0.5868], ["Er", "2e", 0.4412, 0.25, 0.3328], ["Er", "2e", 0.6801, 0.25, 0.0019], ["S", "2e", 0.1186, 0.25, 0.9635], ["S", "2e", 0.3944, 0.25, 0.5584], ["S", "2e", 0.4777, 0.25, 0.1117], ["S", "2e", 0.7343, 0.25, 0.7719], ["S", "2e", 0.8027, 0.25, 0.2513], ["S", "2e", 0.9182, 0.25, 0.5932]], "relaxed_in": "r²SCAN", "starting_structure": "a calculated one from the Materials Project"}, "ground_state": {"method": "r²SCAN", "program": "our DFT code", "energy_above_hull_meV_per_atom": 0, "magnetic_order_without_4f_moments": "none"}, "notes_on_the_results": {"notes": ["Charges from +2 to −2 were calculated, in a supercell of 60 atoms whose images lie 11.0 Å apart. There, at one mean-value k-point, away from Γ, VASP relaxed 18 defect structures with PBEsol, and then, with r²SCAN, the best at each charge that the defect held. A relaxation stops, often at its first step in the second functional, once it is predicted to gain under 4 meV more in the first or 8 meV in the second, and that gain is counted. One that runs out of steps may have up to 50 meV left. The size correction (after Kumagai and Oba) uses a static permittivity of 14.3 to 16.9 by axis. Of three sites it is on the one that is lowest at a charge of 0, by 0.22 and 0.30 eV in PBEsol. Its other charges were started only there, and on another site its levels may differ.", "Aligned by the mean electrostatic potential, HSE06's valence-band top lies 0.36 eV below r²SCAN's, and its conduction-band bottom 0.11 eV above r²SCAN's, whose gap is 1.33 eV with the supercell's settings. The 4f electrons of Nd and Er are held in the core, so any band edge, level or trapping that they would bring is left out. Unless it is said below, a deep level stays put while those edges move, so its depth changes by that edge's shift.", "The defect is neutral at every Fermi level, with no level in the gap. No positive state was found to be stable in the gap (though the crossing (+2/0) lies only 0.28 eV inside the valence band).", "At a charge of 0, it has 7 S at 2.77 to 2.97 Å, where Er had 7 S at 2.67 to 2.90 Å.", "At a charge of +2 it or the atoms near it can rearrange, but the best such structure that was found misses being stable by 0.55 eV where it comes nearest: it has 7 S at 2.66 to 3.07 Å, where Er had 7 S at 2.67 to 2.90 Å, and lies 0.4 Å off the site, and 2 S atoms have moved 0.7 to 0.8 Å off their sites, and two S have formed a bond of 2.15 Å.", "When neutral it costs about nothing, so it mixes freely with the host."]}, "run_times": {"this_property": ["Our DFT code, r²SCAN single point (20 atoms, 24 k-points): 19 s on 4 vCPUs (Intel Xeon).", "Our DFT code, HSE06 single point (20 atoms, 48 k-points): 1.9 min on 32 vCPUs (AMD EPYC).", "Our DFT code, r²SCAN single point with band energies (20 atoms, 48 k-points, bands at 4 k-points): 24 s on 4 vCPUs (Intel Xeon).", "Our DFT code, r²SCAN DFPT Γ-point phonons, permittivity and Born charges with their ground state (20 atoms, 48 k-points, 336-point k-mesh for the field's response in a reduced basis): 34 min on 16 vCPUs (Intel Xeon).", "pydefect, finite-size charge corrections, 18 runs: 2 to 6 s each on 4 vCPUs (AMD EPYC), summing to 44 s.", "Its runs, timed or not, include those on the perfect crystal, and any on an element, but not those behind its hull of competing phases."]}}